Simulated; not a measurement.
{"formula": "CaY2Ag", "space_group": "P4mm", "property": "magnetic ground state among collinear orders", "method": {"name": "r²SCAN", "program": "dft", "known_error": "On metals with no moment on V to Ni or in an f shell in our tests, it told rightly whether a magnet has a net moment or is an antiferromagnet in 4 of 7, gave moments to 7 of 18 that have no magnetic order, and made weak magnets' moments several times too large. Its competing phases and elements may have used any of our builds. Put on one zero, their energies agreed within 0.13 meV per atom in nine of ten, but about one magnetic run in fifty ended in another state."}, "notes": ["The moments are spins alone, and a site's is that within a sphere whose radius is about 0.4 of its atom's shortest bond.", "A label such as Y1 counts that element's sites, in the structure's order.", "The polarisation is averaged over about 0.1 eV.", "r²SCAN can give a metal moments that are too large, or that the real one lacks, and can choose the wrong order."], "caution": "Some of these results are doubtful; see the notes after them.", "structure": {"cell": {"a": 3.656, "c": 9.084}, "sites": [["Ca", "1a", 0, 0, 0], ["Y", "1a", 0, 0, 0.4002], ["Y", "1b", 0.5, 0.5, 0.6704], ["Ag", "1b", 0.5, 0.5, 0.2164]], "relaxed_in": "r²SCAN", "starting_structure": "a calculated one from the Alexandria database"}, "values": {"magnetic_order": "ferromagnetic", "kind_of_order_is_decided_in_this_method": true, "net_moment_μB_per_formula_unit": 1.82, "magnetisation_T": 0.17, "site_moments_μB": {"Ca": 0.07, "Y1": 0.24, "Y2": 0.57}, "spin_polarisation_at_fermi_level_percent": 37, "list_of_orders": [{"order": "parallel spins", "energy_meV_per_magnetic_atom": 0}, {"order": "spins opposed in none of the Y1–Y2 pairs at 3.57 Å, none of the Y2–Y2 pairs at 3.65 Å and all of the Y1–Y2 pairs at 7.12 Å", "energy_meV_per_magnetic_atom": 40}, {"order": "spins opposed in none of the Y1–Y2 pairs at 3.57 Å, none of the Y2–Y2 pairs at 3.65 Å and all of the Y1–Y2 pairs at 7.12 Å (0.2 to 0.4 μB on Y)", "energy_meV_per_magnetic_atom": 53}]}, "ground_state": {"method": "r²SCAN", "program": "dft", "energy_above_hull_meV_per_atom": 56}, "notes_on_the_results": {"notes": ["By their coarse meshes of k-points, the list's energies can be several meV off.", "This is the lowest state found from 11 collinear starts. The list's distances and energies, per magnetic atom, are from rougher runs with fewer k-points, on the structure relaxed from parallel spins. With the full k-points, and relaxed only where that promised a gain, the best other state lies 39 meV per magnetic atom higher. The list leaves out further states, from +53 up. The atoms that count as magnetic here are half of the Y."]}}